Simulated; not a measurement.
{"formula": "C8H8N4O2S", "space_group": "Cc", "property": "refractive index and optical absorption", "method": {"name": "r²SCAN+rVV10 by independent particles, moved to HSE06's gap, without excitons, local fields, phonons or spin–orbit coupling", "program": "dft", "known_error": "In our tests on three crystals of molecules or rare-gas atoms the refractive index was 6 to 9% too high, partly because their relaxed cells are denser than the measured ones."}, "notes": ["Local fields, which are strong in a molecule or a molecular ion, would lower the index most along its bonds, and can halve the birefringence, though they hardly changed a carbonate's.", "The onsets rest on HSE06's gap, which is too narrow in such crystals, and leave out excitons, which lower a real edge and so take back much of that error, or reverse it. In our two tests, that gap lay 0.3 and 0.4 eV above the measured edge of absorption.", "Coordinates of k are in the reciprocal axes of the conventional cell.", "The remaining notes are on the crystal's structure and ground state.", "In a crystal of molecules, the gap in r²SCAN+rVV10 was typically 35 to 45% narrower than by G₀W₀ in our tests."], "structure": {"cell": {"a": 22.81, "b": 4.97, "c": 8.725, "beta": 111.26}, "sites": [["C", "4a", 0, 0.0343, 0], ["C", "4a", 0.0067, 0.4228, 0.176], ["C", "4a", 0.061, 0.0835, 1.0081], ["C", "4a", 0.0679, 0.4667, 0.1843], ["C", "4a", 0.0948, 0.299, 0.0999], ["C", "4a", 0.2819, 0.2059, 0.4208], ["C", "4a", 0.3424, 0.2138, 0.3954], ["C", "4a", 0.4735, 0.294, 0.5833], ["H", "4a", 0.0826, 0.0491, 0.4451], ["H", "4a", 0.0948, 0.3685, 0.7576], ["H", "4a", 0.1422, 0.3368, 0.105], ["H", "4a", 0.2613, 0.2199, 0.942], ["H", "4a", 0.3414, 0.3409, 0.2926], ["H", "4a", 0.3595, 0.0136, 0.3833], ["H", "4a", 0.4735, 0.3636, 0.9333], ["H", "4a", 0.485, 0.0517, 0.2403], ["O", "4a", 0.3889, 0.2279, 0.7171], ["O", "4a", 0.3875, 0.3469, 0.0672], ["N", "4a", 0.2034, 0.0632, 0.4844], ["N", "4a", 0.2024, 0.3229, 0.481], ["N", "4a", 0.2504, 0.4186, 0.4412], ["N", "4a", 0.2531, 0.0137, 0.9477], ["S", "4a", 0.3977, 0.3653, 0.5807]], "relaxed_in": "r²SCAN+rVV10", "starting_structure": "a measured one from the Crystallography Open Database"}, "values": {"refractive_index_at_long_wavelengths": 1.76, "electronic_permittivity": 3.09, "refractive_index_at_589_nm": 1.8, "refractive_index_at_589_nm_by_polarisation": {"nearly perpendicular to the ab plane": 1.63, "along b": 1.82, "at 6° from a": 1.93}, "birefringence_at_long_wavelengths": 0.269, "birefringence_at_589_nm": 0.298, "abbe_number": 27, "onset_of_direct_absorption_at_1_per_μm_eV": 4.8, "onset_above_band_gap_eV": 0.05, "onset_of_direct_absorption_at_10_per_μm_eV": 4.8, "direct_absorption_at_589_nm_per_μm": 0, "efficiency_of_an_ideal_solar_cell_0.5_μm_thick_by_direct_absorption_percent": 0.0}, "ground_state": {"method": "r²SCAN+rVV10", "program": "dft", "energy_above_hull_meV_per_atom": 304, "magnetic_order": "none"}, "notes_on_the_results": {"notes": ["Every transition is moved up by 0.75 eV, which makes the least direct gap 4.80 eV, as in HSE06. The band gap in HSE06 is 4.75 eV, and without phonons nothing is absorbed between the two.", "The transition across r²SCAN+rVV10's least direct gap, at a point near k = (0.22, 0.52, −0.13), is allowed: its Kane energy 2|p|²/m is 1.10 eV, as a mean over polarisations. That is summed over the 2 transitions within about 0.03 eV of the lowest. Another strong transition lies only 0.11 eV higher, and isn't counted.", "Some polarisation reaches 1 per μm at 4.80 eV, and at 5.13 eV all of them do, a spread of 0.32 eV. The first polarisation lies along b and the last at 46° from a, 90° apart.", "Up to 12 eV, the mean ε₂, smoothed by 0.1 eV, has 5 peaks, of which the lowest in energy and the most prominent are 1.2 at 4.9 eV, 4.0 at 5.5 eV, 4.6 at 6.2 eV and 1.8 at 7.9 eV.", "The remaining notes are on the crystal's structure and ground state.", "Its volume ends 9% smaller than in the measured structure from which it began. The calculation leaves out thermal and zero-point expansion."]}, "run_times": {"this_property": ["HSE06 single point with band energies (46 atoms, 15 k-points, bands at 7 k-points): 34 s on 16 vCPUs (AMD EPYC).", "r²SCAN+rVV10 single point with independent-particle optics (46 atoms, 36 k-points, 190 bands, k·p interpolation between the k-points): 26 s on 16 vCPUs (AMD EPYC).", "r²SCAN+rVV10 single point with independent-particle optics (46 atoms, 36 k-points, 1 k-point for the optics, 70 empty bands): 30 s on 16 vCPUs (AMD EPYC).", "Together these used 24 vCPU-minutes."]}}